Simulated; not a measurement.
{"formula": "Nb3S5", "space_group": "P1", "property": "electric field gradients and quadrupole couplings", "method": {"name": "r²SCAN", "program": "dft", "known_error": "In our tests on 74 crystals, 83 quadrupole couplings of various elements lay typically 10% from the measured ones, and within 25% four times in five, though small ones can be far off."}, "notes": ["The gradients are for atoms at rest. Vzz is the tensor's principal value of largest size. A coupling is the size of eQVzz/h, for the isotope's tabulated quadrupole moment Q (Stone, IAEA, INDC(NDS)-0833, 2021). A site's number counts its element's sites in the structure's order."], "caution": "Some of these results are doubtful; see the notes after them.", "structure": {"cell": {"a": 5.837, "b": 7.149, "c": 7.919, "alpha": 108, "beta": 97.22, "gamma": 105.68}, "sites": [["Nb", "1a", 0, 0, 0], ["Nb", "1a", 0.075, 0.3157, 0.7797], ["Nb", "1a", 0.198, 0.3944, 0.4002], ["Nb", "1a", 0.4053, 0.7923, 0.7971], ["Nb", "1a", 0.5998, 0.1948, 0.193], ["Nb", "1a", 0.8028, 0.5901, 0.5963], ["S", "1a", 0.0359, 0.6514, 0.9101], ["S", "1a", 0.1036, 0.9505, 0.6919], ["S", "1a", 0.2344, 0.0425, 0.2971], ["S", "1a", 0.3025, 0.3557, 0.0935], ["S", "1a", 0.4516, 0.4376, 0.7014], ["S", "1a", 0.5009, 0.7467, 0.495], ["S", "1a", 0.6345, 0.8435, 0.0995], ["S", "1a", 0.7029, 0.1535, 0.8903], ["S", "1a", 0.8197, 0.2239, 0.4875], ["S", "1a", 0.9032, 0.5509, 0.2964]], "relaxed_in": "r²SCAN", "starting_structure": "a calculated one from the Materials Project"}, "values": {"sites": {"Nb1": {"Vzz_1e21_V_per_m2": -5.14, "asymmetry": 0.55, "Vzz_axis": "at 68° to its shortest bond (to S)", "isotope": "93Nb", "quadrupole_coupling_size_MHz": 39.8, "highest_NQR_line_MHz": 6.46}, "Nb2": {"Vzz_1e21_V_per_m2": -1.16, "asymmetry": 0.94, "Vzz_axis": "at 33° to its shortest bond (to S)", "isotope": "93Nb", "quadrupole_coupling_size_MHz": 9.0, "highest_NQR_line_MHz": 1.39}, "Nb3": {"Vzz_1e21_V_per_m2": -7.06, "asymmetry": 0.71, "Vzz_axis": "at 14° to its shortest bond (to S)", "isotope": "93Nb", "quadrupole_coupling_size_MHz": 54.7, "highest_NQR_line_MHz": 8.72}, "Nb4": {"Vzz_1e21_V_per_m2": -6.95, "asymmetry": 0.37, "Vzz_axis": "at 24° to its shortest bond (to S)", "isotope": "93Nb", "quadrupole_coupling_size_MHz": 53.8, "highest_NQR_line_MHz": 8.87}, "Nb5": {"Vzz_1e21_V_per_m2": -7.19, "asymmetry": 0.36, "Vzz_axis": "at 77° to its shortest bond (to S)", "isotope": "93Nb", "quadrupole_coupling_size_MHz": 55.6, "highest_NQR_line_MHz": 9.17}, "Nb6": {"Vzz_1e21_V_per_m2": -2.93, "asymmetry": 0.56, "Vzz_axis": "at 53° to its shortest bond (to S)", "isotope": "93Nb", "quadrupole_coupling_size_MHz": 22.6, "highest_NQR_line_MHz": 3.67}, "S1": {"Vzz_1e21_V_per_m2": 1.12, "asymmetry": 0.85, "isotope": "33S", "quadrupole_coupling_size_MHz": 1.88, "highest_NQR_line_MHz": 1.05}, "S2": {"Vzz_1e21_V_per_m2": 3.03, "asymmetry": 0.15, "isotope": "33S", "quadrupole_coupling_size_MHz": 5.08, "highest_NQR_line_MHz": 2.55}, "S3": {"Vzz_1e21_V_per_m2": -3.64, "asymmetry": 0.13, "isotope": "33S", "quadrupole_coupling_size_MHz": 6.1, "highest_NQR_line_MHz": 3.06}, "S4": {"Vzz_1e21_V_per_m2": 3.03, "asymmetry": 0.3, "isotope": "33S", "quadrupole_coupling_size_MHz": 5.09, "highest_NQR_line_MHz": 2.58}, "S5": {"Vzz_1e21_V_per_m2": 1.31, "asymmetry": 0.83, "isotope": "33S", "quadrupole_coupling_size_MHz": 2.2, "highest_NQR_line_MHz": 1.22}, "S6": {"Vzz_1e21_V_per_m2": -3.8, "asymmetry": 0.2, "isotope": "33S", "quadrupole_coupling_size_MHz": 6.38, "highest_NQR_line_MHz": 3.21}, "S7": {"Vzz_1e21_V_per_m2": -3.67, "asymmetry": 0.31, "isotope": "33S", "quadrupole_coupling_size_MHz": 6.16, "highest_NQR_line_MHz": 3.13}, "S8": {"Vzz_1e21_V_per_m2": 3.26, "asymmetry": 0.1, "isotope": "33S", "quadrupole_coupling_size_MHz": 5.47, "highest_NQR_line_MHz": 2.74}, "S9": {"Vzz_1e21_V_per_m2": -1.17, "asymmetry": 0.98, "isotope": "33S", "quadrupole_coupling_size_MHz": 1.97, "highest_NQR_line_MHz": 1.13}, "S10": {"Vzz_1e21_V_per_m2": -3.53, "asymmetry": 0.17, "isotope": "33S", "quadrupole_coupling_size_MHz": 5.93, "highest_NQR_line_MHz": 2.98}}}, "ground_state": {"method": "r²SCAN", "program": "dft", "energy_above_hull_meV_per_atom": 0, "magnetic_order": "none"}, "notes_on_the_results": {"notes": ["By Löwdin's projections, Nb3's d orbitals hold 4.16 electrons, and dxy + dx²−y² − (dxz + dyz)/2 − dz² is −0.04, with z along the axis of Vzz; Nb4's d orbitals hold 4.18 electrons, and dxy + dx²−y² − (dxz + dyz)/2 − dz² is −0.06, with z along the axis of Vzz; Nb5's d orbitals hold 4.16 electrons, and dxy + dx²−y² − (dxz + dyz)/2 − dz² is −0.08, with z along the axis of Vzz. These counts move charge from anions to cations, so they compare only between sites with like neighbours, and to about 0.03 electron. A positive imbalance makes Vzz more positive, but uneven p orbitals, which aren't counted, often outweigh it.", "At S1, S2, S3, S4, S5, S6, S7, S8, S9 and S10, a coarser mesh of k-points may change the gradient by up to a quarter, or by 0.04 × 10²¹ V/m² where it is small.", "Where the asymmetry is near 1, Vzz's sign and axis say little.", "The remaining notes are on the crystal's structure and ground state.", "The ground state's bands, in r²SCAN, touch or overlap only slightly, and that functional can close a real gap."]}, "run_times": {"this_property": ["r²SCAN single point with electric field gradients, 2 runs (16 atoms): 39 s (336 k-points) and 54 s (693 k-points) on 16 vCPUs.", "r²SCAN single point (16 atoms, 336 k-points): 32 s on 16 vCPUs (AMD EPYC).", "Together these used 33 vCPU-minutes."]}}